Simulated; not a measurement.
{"formula": "Ti2Fe2Ir2ZnAl", "space_group": "P-4m2", "property": "magnetic ground state among collinear orders", "method": {"name": "r²SCAN", "program": "dft", "known_error": "On metals of V to Ni other than oxides and halides in our tests, it told rightly whether a magnet has a net moment or is an antiferromagnet in 82 of 96, made strong magnets' net moments 14% too large on average, and gave moments to 13 of 22 that have no magnetic order. Its competing phases and elements may have used any of our builds. Put on one zero, their energies agreed within 0.13 meV per atom in nine of ten, but about one magnetic run in fifty ended in another state."}, "notes": ["The moments are spins alone, and a site's is that within a sphere whose radius is about 0.4 of its atom's shortest bond.", "A label such as Ti1 counts that element's sites, in the structure's order.", "The values with spin–orbit coupling rest on a further run, with no atom moved and the spins started along c. All the others leave it out.", "The polarisation is averaged over about 0.1 eV.", "Moments that are too large can reverse the polarisation's sign, as they do in iron.", "r²SCAN puts the magnetic metals Cr, Fe and Co too low in energy beside many of their compounds, so one that has been made can seem unstable, most of all where that element is among its competing phases.", "In our tests r²SCAN made most magnetic metals' net moments too large, a few by over half. A weak moment can be several times too large, and even a large one may not be real."], "caution": "Some of these results are doubtful; see the notes after them.", "values": {"magnetic_order": "ferrimagnetic", "kind_of_order_is_decided_in_this_method": true, "net_moment_μB_per_formula_unit": 1.32, "magnetisation_T": 0.14, "site_moments_μB": {"Ti1": -0.18, "Ti2": -0.06, "Fe": [2.2, -0.51], "Ir": 0.05}, "spin_polarisation_at_fermi_level_percent": 7, "with_spin_orbit": {"sizes_of_spin_moments_μB": {"Ti": {"from": 0.06, "to": 0.18}, "Fe": {"from": 0.52, "to": 2.27}}, "net_spin_moment_μB_per_formula_unit": 1.42}, "without_it_on_the_same_k_points": {"sizes_of_spin_moments_μB": {"Ti": {"from": 0.07, "to": 0.19}, "Fe": {"from": 0.48, "to": 2.27}}, "net_spin_moment_μB_per_formula_unit": 1.43}, "list_of_orders": [{"order": "spins opposed in half of the Fe–Fe pairs at 4.21 Å, all at 5.95 Å and all at 5.97 Å", "energy_meV_per_magnetic_atom": -60}, {"order": "spins opposed in half of the Fe–Fe pairs at 4.21 Å, none at 5.95 Å and all at 5.97 Å", "energy_meV_per_magnetic_atom": -24}, {"order": "spins opposed in 2/3 of the Fe–Fe pairs at 4.21 Å, none at 5.95 Å and none at 5.97 Å (2.2 μB on Fe)", "energy_meV_per_magnetic_atom": -23}, {"order": "spins opposed in 2/3 of the Fe–Fe pairs at 4.21 Å, none at 5.95 Å and half at 5.97 Å (2.1 μB on Fe)", "energy_meV_per_magnetic_atom": -8.0}, {"order": "the ground state's order (spins opposed in 2/3 of the Fe–Fe pairs at 4.21 Å, all at 5.95 Å and none at 5.97 Å)", "energy_meV_per_magnetic_atom": -6.9}, {"order": "parallel spins (0.9 μB on Fe)", "energy_meV_per_magnetic_atom": 0}]}, "structure": {"cell": {"a": 4.256, "c": 5.922}, "sites": [["Ti", "1a", 0, 0, 0], ["Ti", "1c", 0.5, 0.5, 0.5], ["Fe", "2g", 0, 0.5, 0.2487], ["Ir", "2g", 0, 0.5, 0.7434], ["Zn", "1b", 0.5, 0.5, 0], ["Al", "1d", 0, 0, 0.5]], "relaxed_in": "r²SCAN", "starting_structure": "a calculated one from the Open Quantum Materials Database"}, "ground_state": {"method": "r²SCAN", "program": "dft", "energy_above_hull_meV_per_atom": 79}, "notes_on_the_results": {"notes": ["By their coarse meshes of k-points, the list's energies can be several meV off.", "Spins are opposed in half of the Fe–Fe pairs at 4.21 Å and in half at 4.23 Å.", "This is the lowest state found from 17 collinear starts. The list's distances and energies, per Fe, are from rougher runs with fewer k-points, on the structure relaxed from parallel spins. With the two compared states relaxed and with the full k-points, the best other state whose large spins aren't parallel lies 7.3 meV per Fe higher. The list leaves out further states, from −1.0 up.", "In its magnetic order, a distortion shifts atoms by up to 0.07 Å, which is averaged out in the structure that is given.", "The list's differences are far larger than the final runs', so its states probably have other fillings of the orbitals, and those differences aren't couplings of the spins."]}}